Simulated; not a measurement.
{"formula": "K5PuO6", "space_group": "C2/m", "property": "relaxed structure and formation energy", "method": {"name": "r²SCAN", "program": "dft", "known_error": "On compounds of Pa to Cm in our tests, with or without rVV10, it missed over 50 measured formation enthalpies by 0.07 to 0.08 eV per atom and 147 volumes by 2.2% on average."}, "notes": ["A learned potential took the relaxation's first steps, and DFT finished it. No distortion of lower symmetry was looked for, except any that an order of spins or orbitals brings, so the crystal may be unstable against one.", "The values with spin–orbit coupling rest on a further run, with no atom moved and the spins started along c. All the others leave it out. With Pa to Cm we haven't tested the coupling's effect on the formation energy against measurement, and it can differ much between functionals and between programs.", "The hull is built from a list of measured and predicted phases of these elements, in the same method. Most of those were relaxed by a learned potential and then loosely by DFT, which in a few left the potential's cell as it was.", "In our tests the cohesive energies of Th to Cm missed by up to 1 eV per atom.", "The density takes Pu's mass number as 244.", "A label such as K1 counts that element's sites, in the structure's order.", "The formation energy is relative to bcc K, distorted δ-Pu (not its usual form, antiferromagnetic in r²SCAN, unlike the real metal) and O₂ molecules.", "Our list of phases has no other structure of this formula, so none was compared.", "A partly filled 5f shell has several states in r²SCAN, and a calculation can end in one that is up to 0.1 eV per atom above the lowest, with another gap and another ranking of the magnetic orders.", "The moments on plutonium are the spins alone, without the orbital moment, which opposes the spin and is usually as large or larger. The real moments on plutonium, and their order, may be quite different, or they may vanish.", "Plutonium has no stable isotope, so this crystal is radioactive.", "With spin–orbit coupling a gap in r²SCAN is usually too narrow, so it needn't be nearer the real one than the gap without.", "r²SCAN can choose the wrong magnetic order, or give one to a crystal that really has none."], "caution": "Some of these results are doubtful; see the notes after them.", "structure": {"cell": {"a": 6.493, "b": 11.094, "c": 6.332, "beta": 110.58}, "sites": [["K", "2a", 0, 0, 0], ["K", "4g", 0, 0.3298, 0], ["K", "4h", 0, 0.1659, 0.5], ["Pu", "2d", 0, 0.5, 0.5], ["O", "4i", 0.3138, 0, 0.6942], ["O", "8j", 0.1946, 0.3711, 0.7008]], "relaxed_in": "r²SCAN", "before_relaxation": {"source": "a calculated one from the Alexandria database", "space_group": "C2/m", "cell": {"a": 6.578, "b": 11.278, "c": 6.442, "beta": 110.71}, "sites": [["K", "2a", 0, 0, 0], ["K", "4g", 0, 0.3345, 0], ["K", "4h", 0, 0.1667, 0.5], ["Pu", "2d", 0, 0.5, 0.5], ["O", "4i", 0.3126, 0, 0.6911], ["O", "8j", 0.1933, 0.3721, 0.7008]]}}, "values": {"formation_energy_eV_per_atom": -2.114, "energy_above_hull_meV_per_atom": 0, "cohesive_energy_eV_per_atom": 4.16, "band_gap_eV": 2.37, "gap_is_direct": false, "least_direct_gap_eV": 2.43, "density_g_per_cm3": 4.16, "volume_Å3_per_atom": 17.79, "magnetic_order": "ferromagnetic", "kind_of_order_is_decided_in_this_method": false, "net_moment_μB_per_formula_unit": 1.0, "formation_energy_with_spin_orbit_eV_per_atom": -2.167, "band_gap_with_spin_orbit_eV": 1.81, "dimensions_of_bonding": 3, "is_polar": false, "nearest_neighbours_Å": {"Pu–O": 2.0, "K–O": 2.63}, "neighbours": {"K1": "6 O (4 at 2.63 and 2 at 3.27 Å)", "K2": "6 O (2 at 2.66, 2 at 2.67 and 2 at 3.14 Å)", "K3": "6 O (4 at 2.70 and 2 at 2.74 Å)", "Pu": "6 O (2 at 2.00 and 4 at 2.03 Å) [PuO₆ octahedron]", "O1": "1 Pu at 2.00 Å and 5 K (2 at 2.67, 2 at 2.70 and 1 at 3.27 Å)", "O2": "1 Pu at 2.03 Å and 5 K (4 at 2.63 to 2.74 and 1 at 3.14 Å)"}, "shortest_distances_of_other_pairs_Å": {"K–K": 3.65, "K–Pu": 3.65}, "lowest_mixture_of_other_formulas": [{"formula": "K4PuO5", "space_group": "P-1", "share_of_atoms": 0.833, "formation_energy_eV_per_atom": -2.198, "structure_is_by_analogy": true}, {"formula": "K2O2", "space_group": "Cmce", "share_of_atoms": 0.167, "formation_energy_eV_per_atom": -1.18, "structure_is_from": "the Materials Project"}], "energy_above_that_mixture_meV_per_atom": -86}, "notes_on_the_results": {"notes": ["The lowest orders that were compared lie within 1 meV per magnetic atom of each other, so in this method the crystal would order only below about 10 K, if at all, unless other pairs of spins couple more strongly.", "The relaxed crystal is itself among the listed phases, one from Alexandria.", "The magnetic order is undecided, since the lowest states are too close to rank with confidence.", "The band gap runs from the top of the valence bands at the zone-boundary point k = (0, 0, 0.5) in the minority spin to the bottom of the conduction bands at Γ in the other. The least direct gap within one spin lies at Γ. r²SCAN puts the filled 5f levels of plutonium too high and the empty ones too low, so the real gap may be much wider than r²SCAN's, as it was by 1.5 to 2 eV in our tests of three dioxides. Here k is in the reciprocal axes of the conventional cell."]}, "run_times": {"relaxation_and_ground_state": ["The learned potential PET-OMat, first guess at the structure, which DFT may not use (12 atoms): 9 s on 4 vCPUs (Intel Xeon).", "r²SCAN single point, 8 runs: from 12 s (12 atoms, 40 k-points, light settings) to 51 s (24 atoms, 20 k-points, spin-polarised, light settings) on 4 vCPUs (Intel Xeon), summing to 4.3 min.", "r²SCAN single point, 11 runs (spin-polarised): from 17 s to 65 s (both of those: 24 atoms, 24 k-points, light settings) on 16 vCPUs, summing to 6.5 min.", "r²SCAN relaxation (12 atoms, 40 k-points, spin-polarised, 6 steps): 61 s on 16 vCPUs (Intel Xeon).", "r²SCAN single point with band energies, 2 runs (12 atoms, 192 k-points, spin-polarised): 21 s (bands at 26 k-points) and 29 s (bands at 118 k-points) on 16 vCPUs (AMD EPYC).", "r²SCAN single point with band energies (12 atoms, 30 k-points, bands at 11 k-points, spin-polarised): 25 s on 4 vCPUs (Intel Xeon).", "r²SCAN+SOC single point with band energies, 2 runs (12 atoms, 30 k-points): 24 s (bands at 11 k-points) and 2.3 min (with a search for the band edges over many further k-points) on 16 vCPUs (AMD EPYC).", "Together these used 3.3 vCPU-hours."]}}